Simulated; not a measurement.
{"formula": "TbCu4Al8", "space_group": "I4/mmm", "property": "surface energy and work function", "of": {"face": "(1 1 0)", "terminations": ["2 Al, with 2 Al at 0.80 Å and 2 Cu at 1.74 Å beneath it as cut", "TbCu2, with 2 Al at 1.36 Å beneath it as cut"]}, "method": {"name": "r²SCAN on a slab", "program": "our DFT code", "known_error": "In our r²SCAN tests, work functions were 0.2 eV too low on average and up to 0.7 (37 faces of 16 crystals), and five elements' mean surface energies within 21% of measurement; compounds' are untested."}, "notes": ["The surface stress is rough: in our test on one face of a metal, it went from 0.8 to 1.9 N/m with the mesh and the thickness.", "The cut breaks 25.4 Cu–Al (2.54 to 2.67 Å), 19.1 Tb–Al (3.04 to 3.19 Å), 6.4 Al–Al (2.71 Å) and 6.4 Tb–Cu (3.34 Å) bonds per nm², for the two new faces together.", "The slab's two sides differ, so its energy and stress are their means, and any pair of numbers is in the order of the terminations.", "The slab is bare and stoichiometric. A learned potential (PET-OMat) chose its cut and starting positions, from which r²SCAN relaxed it, with its middle held. A reconstruction may have been missed, and no other thickness was tried.", "The remaining notes are on the crystal's structure and ground state.", "Tb is calculated as trivalent, with its 4f electrons held in the core, so their moment and levels are left out. Its PAW file is pslibrary's, regenerated with an added f projector that was set by agreement with VASP."], "values": {"mean_surface_energy_J_per_m2": 1.48, "work_function_eV": [4.43, 3.38], "mean_tensile_surface_stress_averaged_over_directions_N_per_m": 1.7, "outer_atoms_move_out_from_slab_middle_A": [{"Al": 0.03}, {"Cu": -0.18, "Tb": -0.09}]}, "structure": {"cell": {"a": 8.741, "c": 5.095}, "sites": [["Tb", "2a", 0, 0, 0], ["Cu", "8f", 0.25, 0.25, 0.25], ["Al", "8i", 0.3483, 0, 0], ["Al", "8j", 0.2806, 0.5, 0]], "relaxed_in": "r²SCAN", "starting_structure": "a calculated one from the Materials Project", "slab": {"atoms": 26, "thickness_A": 12.4, "surface_cell": {"a": 5.09, "b": 6.69, "gamma": 67.6}}}, "ground_state": {"method": "r²SCAN", "program": "our DFT code", "energy_above_hull_meV_per_atom": 0, "magnetic_order_without_4f_moments": "none"}, "notes_on_the_results": {"notes": ["Another cut of this face gives 1.43 J/m², as the mean of its two sides.", "Another cut of this face gives 1.5 J/m²."]}, "run_times": {"this_property": ["The learned potential PET-OMat, first guess at the structure, which DFT may not use (13 atoms): 11 s on 4 vCPUs (Intel Xeon).", "The learned potential PET-OMat, screening and relaxations of candidate slabs, 3 runs (at most 112 atoms): from 47 s (1 face) to 5.8 min (12 faces) on 16 vCPUs, summing to 7.7 min.", "Our DFT code, r²SCAN relaxation in a fixed cell (39 atoms, 40 k-points, cell with vacuum, 4 steps): 3.9 min on 4 vCPUs (Intel Xeon Platinum 8259CL).", "Our DFT code, r²SCAN relaxation in a fixed cell, 2 runs (cell with vacuum): 74 s (39 atoms, 36 k-points, 4 steps) and 2.4 min (78 atoms, 20 k-points, 6 steps) on 16 vCPUs (AMD EPYC).", "Our DFT code, r²SCAN single point, 4 runs: from 42 s (13 atoms, 1,215 k-points) to 6.9 min (39 atoms, 81 k-points, cell with vacuum) on 4 vCPUs, summing to 13 min.", "Our DFT code, r²SCAN single point, 2 runs: 72 s (26 atoms, 630 k-points) and 2.0 min (78 atoms, 42 k-points, cell with vacuum) on 16 vCPUs (AMD EPYC).", "Our DFT code, r²SCAN relaxation in a fixed cell, 4 runs (cell with vacuum): from 19 s (26 atoms, 64 k-points, 4 steps) to 3.5 min (78 atoms, 18 k-points, 5 steps) on 16 vCPUs, summing to 6.4 min.", "Our DFT code, r²SCAN single point, 8 runs: from 14 s (13 atoms, 11×11×11 k-mesh) to 8.5 min (78 atoms, 45 k-points, cell with vacuum) on 16 vCPUs, summing to 19 min.", "Together these used 12 vCPU-hours.", "These runs were for 7 cuts of its faces together."]}}